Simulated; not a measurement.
{"film": "amorphous Ga–Zn oxide (Ga:Zn = 5:1)", "defect": "one H in an oxygen vacancy", "method": "Plane-wave PAW DFT in VASP 6.6.1, with the potentials In_d, Ga_d_GW, Zn, O and H, at 450 eV, in a periodic amorphous cell of about 72 metal atoms, made self-consistent at the one k-point (¼, ¼, ¼). Each run begins with a rough one in PBEsol, which in a charged cell gives a BRMIX warning, as it starts from neutral atoms. Every run is a single point at a structure that r²SCAN relaxed in our DFT code, in a cell that a learned potential had quenched. A defect's structure is a minimum from a search about one site. It needn't be the lowest there, nor its charge the stable one. The cell has one defect for about 100 O, and a uniform background cancels any charge. Its O are matched to the perfect film's by the least movement, which also names any vacant site, and a distance from the defect is from the nearest of that site and its H. r²SCAN and LAK are meta-GGAs, and HSE06 is a screened hybrid. A shift is a core electron's binding energy, as XPS sees it, less its element's mean in the perfect cell. An initial-state shift has no hole, and is that of the depth of r²SCAN's 1s level, for the metals too. A shift with the hole comes from the cost in total energy of taking an electron from one atom's O 1s, In 3d, Ga 2p or Zn 2p shell and out of the cell, while the valence electrons relax, without spin, and the atoms and the other core electrons are held. That cost less the 1s level's depth is set against its mean over eight O, or two atoms of that metal, drawn at random from the perfect cell, and the difference is added to the initial-state shift. A defect's cell is aligned with the perfect one on the levels of the half of the atoms that lie furthest from the defect. The atoms described are any hydroxyl's O, the nearest metal to any H on metal and, where electrons are trapped, the nearby metal or pair of metals whose spheres gain most s electrons in r²SCAN. Beside an H, those must also match the metals that hold the electrons in our DFT code. If that leaves no O or no metal, the most changed one is added, which is that within 4 Å whose 1s level the defect moves most, up or down. In, Ga and Zn count as bonded to O within 2.65, 2.35 and 2.5 Å, and to H within 2.45, 2.2 and 2.25, and H to O within 1.3.", "film's_making": "The film is modelled by 8 cubic, periodic and stoichiometric cells of 174 atoms, with no surface and no hydrogen of their own. A learned potential cooled each from a melt, at 10 K/ps from 1,900 to 700 K, at no pressure. r²SCAN relaxed the cells to zero pressure, though a cube keeps a shear stress of about 1 GPa, and aged them: it put a vacancy (neutral, and +2) or a proton at each O, or a hydride beside each metal atom, relaxed, undid that and relaxed again, and kept any form that was over 0.04 eV lower with no O–O or metal–metal bond. A wider search can still find lower ones. A sputtered or ALD film isn't made so, and its structure may differ.", "known_errors": "An initial-state shift can have the wrong sign beside a defect: in our first 450 or so defects, r²SCAN's hole added 0.4 to 1.0 eV at a hydroxyl, and took 0.3 to 1.0 eV from a metal with trapped electrons, 0.2 ± 0.1 from a hydride's metal and 0.1 ± 0.2 from an O beside a vacancy. Beside a charged defect that was alone, with no free carriers, the shifts would be roughly 0.2 eV higher for each positive charge and lower for each negative one, which can be 100% of them, and that isn't added. The few drawn atoms leave the zero of the shifts with a hole unsure by about 0.04 eV, or 8% of a shift of 0.5 eV. In five defects' cells, a cutoff of 600 eV or four k-points moved r²SCAN's shifts by at most 0.01 eV, or 2% of their mean size. Between gases, such shifts were within about 5% of those of PySCF with all electrons, though each metal had only two or three gases. No larger cell was tried, and no second code has repeated a film.", "lab_check": "Against hydroxyls' measured O 1s shifts in eight crystalline hydroxides and oxyhydroxides, r²SCAN's were 14% (0.16 eV) off on average, mostly too small, which passes our bar of 25%. LAK's and HSE06's were 12% off. In amorphous InGaZnO₄, ZnGa₂O₄ and ZnAl₂O₄, seven separations of O 1s from a metal's line, less the same in that metal's own oxide, were 92% (0.23 eV) off in r²SCAN, which misses that bar, though the sources themselves scatter by 0.1 to 0.3 eV. The shifts of metal–metal bonds in GaSe and InSe had the right sign and were 33% too small, but are too few for a test. No shift at a vacancy or a hydride was checked.", "series": "XPS shifts: single H atoms in oxygen vacancies in amorphous Ga–Zn oxide (Ga:Zn = 5:1)", "cell": {"name": "cell 5, site 133", "atoms_with_no_defect": "Ga60 Zn12 O102", "side_Å": 12.83, "film's_density_g/cm³": 5.2}, "charge": "+1", "hydrogen_is": "H on metal", "metals_about_the_vacant_site_in_the_perfect_film": "Ga2Zn", "atoms_within_4_Å_of_the_defect_or_described_below,_by_their_numbers_in_this_cell,_xyz_in_Å": "the vacant site: -0.04 -0.41 0.20; H 173: 0.00 0.00 0.00; Ga 56: -0.72 1.23 0.63; Ga 4: 0.90 -1.37 -1.52; Zn 69: -0.72 -2.62 0.93; O 116: 0.76 -2.71 -0.24; O 97: -0.88 -1.08 -2.11; O 159: 1.57 0.97 1.84; O 111: -2.12 1.44 -0.70; O 96: 2.53 -0.65 -0.64; Ga 11: -1.65 0.56 -2.30; O 162: -1.51 0.93 2.30; Ga 43: 2.73 -0.29 1.18; O 91: 0.15 2.88 0.58; O 155: -0.53 -2.26 2.77; Ga 17: 1.99 2.55 0.96; O 121: -2.60 -2.62 0.40; O 123: 2.43 -1.77 2.20; O 172: 1.64 -0.35 -3.19; Zn 68: 2.57 -3.12 0.69; O 86: -0.60 1.58 -3.42; O 90: 3.05 2.32 -0.59; Ga 36: 1.16 -2.19 3.44", "atoms": [{"line": "O 1s of atom 97", "is": "the most changed O within 4 Å", "neighbours_(and_how_many_O_each_metal_has)": "Ga at 1.82 Å (4 O), Ga at 1.89 Å (5 O), Zn at 2.02 Å (4 O)", "from_the_defect_Å": 2.53, "in_the_perfect_film": "Ga at 1.81 Å (4 O), Ga at 1.91 Å (5 O), Zn at 1.96 Å (4 O)", "moved_from_there_Å": 0.18, "initial-state_shift_in_r²SCAN_eV": -0.02, "of_which_the_change_from_the_perfect_film_eV": 0.21, "shift_with_the_hole_eV": {"r²SCAN": -0.12, "LAK": -0.13, "HSE06": -0.12}}, {"line": "Ga 2p of atom 56", "is": "the nearest metal to an H on metal", "neighbours": "O at 1.87, 1.87 and 1.95 Å; H at 1.56 Å; nearest metal Ga at 3.03 Å", "from_the_defect_Å": 1.56, "in_the_perfect_film": "O at 1.81, 1.88, 1.89 and 1.96 Å; nearest metal Ga at 3.03 Å", "moved_from_there_Å": 0.04, "initial-state_shift_in_r²SCAN_eV": 0.52, "of_which_the_change_from_the_perfect_film_eV": 0.13, "shift_with_the_hole_eV": {"r²SCAN": 0.41, "LAK": 0.39, "HSE06": 0.41}}], "other_atoms_within_4_Å": {"columns": "the atom (and its neighbours), its distance from the defect in Å, its initial-state shift in r²SCAN, and the change in that from the perfect film, in eV", "rows": ["Ga 4 (5 O) 2.18 0.33 0.34", "Zn 69 (4 O) 2.42 0.04 0.43", "O 116 (GaZn2, was Ga2Zn2) 2.48 -0.46 0.14", "O 159 (Ga2Zn) 2.61 0.13 0.12", "O 111 (Ga3) 2.66 0.68 -0.01", "O 96 (Ga3) 2.69 0.29 -0.03", "Ga 11 (4 O) 2.88 0.32 0.06", "O 162 (Ga3) 2.90 0.71 0.05", "Ga 43 (4 O) 2.93 0.04 0.00", "O 91 (Ga3) 2.94 0.61 0.01", "O 155 (GaZn2) 3.21 -0.43 0.18", "Ga 17 (4 O) 3.37 -0.18 0.11", "O 121 (Ga2Zn) 3.39 -0.07 0.09", "O 123 (Ga2Zn) 3.45 -0.14 -0.06", "O 172 (Ga3) 3.60 -0.03 0.07", "Zn 68 (4 O) 3.79 0.09 -0.26", "O 86 (Ga3) 3.82 -0.05 -0.03", "O 90 (Ga3) 3.88 0.29 0.09", "Ga 36 (4 O) 3.88 -0.17 0.09"]}, "initial-state_shifts_in_r²SCAN_of_the_cell's_101_O": {"mean_change_from_the_perfect_film_of_the_13_within_4_Å_eV": 0.07, "greatest_eV": {"here": 0.84, "at_the_same_sites_in_the_perfect_film": 0.77}, "number_over_+0.8_eV": {"here": 1, "at_the_same_sites_in_the_perfect_film": 0}}, "rough_addition_to_the_shifts_beside_the_defect_if_it_were_alone,_with_no_background_or_free_carriers,_as_a_point_charge_in_the_film's_calculated_static_permittivity_eV": 0.24, "mean_seconds_for_one_hole_on_16_vCPUs,_with_the_last_two_starting_from_r²SCAN's_orbitals": {"the start in PBEsol": 292, "r²SCAN": 338, "LAK": 367, "HSE06": 3670}, "run_times": ["r²SCAN ground state, with core levels and field gradients, in VASP, 2 runs (174 atoms): 496 to 602 s each on 16 vCPUs (AMD EPYC, Intel Xeon).", "single points with a core hole in r²SCAN, then LAK, then HSE06, in VASP, 2 runs (174 atoms): 4,541 to 4,797 s each on 16 vCPUs (AMD EPYC).", "LAK ground state, with core levels and field gradients, in VASP (174 atoms): 610 s on 16 vCPUs (Intel Xeon).", "HSE06 ground state, with core levels and field gradients, in VASP (174 atoms): 3,653 s on 16 vCPUs (AMD EPYC)."]}